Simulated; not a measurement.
{"formula": "Rb2K4Au2O", "space_group": "I4/mmm", "property": "band gap", "method": {"name": "HSE06, without phonons or spin–orbit coupling", "program": "dft", "known_error": "In our tests HSE06 closed several narrow gaps, of up to 0.3 eV, and an optical one of 0.75 eV. A zero can also be false where the real crystal has a lower symmetry."}, "notes": ["The calculation keeps the crystal's symmetry, so it could miss a gap that needs orbitals or charges to order, or atoms to pair."], "caution": "Some of these results are doubtful; see the notes after them.", "structure": {"cell": {"a": 7.641, "c": 11.245}, "sites": [["Rb", "4e", 0, 0, 0.2379], ["K", "8h", 0.2338, 0.2338, 0], ["Au", "4d", 0, 0.5, 0.25], ["O", "2a", 0, 0, 0]], "relaxed_in": "r²SCAN", "starting_structure": "a calculated one from the Alexandria database"}, "values": {"band_gap_eV": 0.0}, "ground_state": {"method": "r²SCAN", "program": "dft", "energy_above_hull_meV_per_atom": 53, "band_gap_eV": 0.0, "band_gap_with_spin_orbit_eV": 0.0, "magnetic_order": "ferromagnetic", "kind_of_order_is_decided_in_this_method": false}, "notes_on_the_results": {"notes": ["HSE06 loses the moments that r²SCAN has, so its result is for a state without any.", "The remaining notes are on the crystal's structure and ground state.", "The magnetic order is undecided, since no order with opposed spins was tried. DFT often gives a metal weak moments that the real one lacks, so this one's may not be real."]}, "run_times": {"this_property": ["HSE06 single point with band energies (9 atoms, 75 k-points, bands at 7 k-points, spin-polarised): 91 s on 16 vCPUs (Intel Xeon)."]}}